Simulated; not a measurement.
{"formula": "RbY(TeO3)2", "space_group": "Pnma", "property": "the gap and the moments in a hybrid functional", "method": {"name": "a hybrid functional, starting from the crystal as relaxed in r²SCAN", "program": "dft", "settings": {"hybrid": "r2SCANh"}, "run_in": "r²SCANh", "as_run": ["The DFT code calculated the crystal as relaxed in r²SCAN, with no atom moved, in r²SCANh, which has 10% exact exchange at every range, with the rest of exchange and correlation from r²SCAN."], "in_general": "Bands and any moments are made self-consistent in the hybrid from the ground state's magnetic order, with atoms held and without spin–orbit coupling. The less a crystal screens, the more exact exchange it needs. In our tests against 125 nonmagnetic solids' measured gaps, HSE06 was mostly nearer where PBE0 gave under 5 eV, which averaged 0.5 too wide. PBE0 was nearer above. Beyond 6.5 eV both fell short. The DFT code gives the levels and the moments, and our own scripts find the band edges among them."}, "notes": ["The DFT code calculated the crystal as relaxed in r²SCAN, with no atom moved, in r²SCANh, which has 10% exact exchange at every range, with the rest of exchange and correlation from r²SCAN."], "values": {"band_gap_by_r²SCANh_in_eV": 4.19}, "structure": {"cell": {"a": 13.821, "b": 6.062, "c": 8.679}, "sites": [["Rb", "4c", 0.1338, 0.25, 0.0045], ["Y", "4c", 0.4073, 0.25, 0.7875], ["Te", "4c", 0.1954, 0.25, 0.506], ["Te", "4c", 0.4232, 0.25, 0.2165], ["O", "4c", 0.3273, 0.25, 0.5571], ["O", "4c", 0.4778, 0.25, 0.0203], ["O", "8d", 0.0081, 0.5143, 0.8003], ["O", "8d", 0.1985, 0.0131, 0.3691]], "relaxed_in": "r²SCAN", "starting_structure": "a measured one from the Crystallography Open Database"}, "notes_on_the_results": {"notes": ["Band gap (r²SCANh): 4.19 eV, direct, at Γ. r²SCAN's own gap is 3.50 eV, and direct."]}, "run_times": {"this_calculation": ["r²SCANh single point with band energies (40 atoms, 8 k-points, bands at 4 k-points): 25 s on 32 vCPUs (AMD EPYC)."]}}